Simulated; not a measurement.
{"formula": "LiSrBO3", "space_group": "P2_1/c", "property": "the gap's shift by zero-point motion and by warming, and its slope", "method": {"name": "the gap with temperature, starting from the crystal as relaxed in r²SCAN", "program": "VASP 6.6.1; our DFT code; the learned potential PET-OMAD; the learned potential PET-MAD", "settings": {"functional": "r2SCAN"}, "run_in": "r²SCAN", "in_general": "Second-order perturbation theory (Allen, Heine and Cardona, non-adiabatic) shifts the ground state's band edges by PBEsol's or r²SCAN's harmonic phonons, corrected for long polar waves. Thermal expansion comes from a learned potential, which relaxes the crystal itself, and its effect from the ground state's method. Anharmonicity, spin–orbit coupling and excitons are omitted. PBE's zero-point shifts mostly lie within 25% of measured ones (Miglio and others, 2020), and slopes are usually too gentle. A run that names no functional takes r²SCAN where the tool allows that for the crystal, and otherwise PBEsol. In our tests on 15 crystals, r²SCAN's zero-point shifts were 40% over measured ones at the median. PBEsol's shifts are ABINIT's or Quantum ESPRESSO 7.5's, with our own pseudopotentials. r²SCAN's are VASP's, from displaced supercells. Our scripts join the sums and work out α, the expansion, supercells' force constants and, outside ABINIT, the longest waves.", "caveats": ["Its expansion is a learned potential's. Such potentials' expansions are typically 10 to 20% off measurement, and they often err on which axis expands more."]}, "caution": "Some of these results are doubtful; see the notes after them.", "structure": {"cell": {"a": 6.478, "b": 6.699, "c": 7.682, "beta": 122.64}, "sites": [["Li", "4e", 0.0915, 0.0918, 0.1937], ["Sr", "4e", 0.3347, 0.6238, 0.135], ["B", "4e", 0.2359, 0.135, 0.9256], ["O", "4e", 0.0582, 0.1123, 0.7168], ["O", "4e", 0.2574, 0.5098, 0.5621], ["O", "4e", 0.3851, 0.1997, 0.4924]], "relaxed_in": "r²SCAN", "starting_structure": "a measured one from the Crystallography Open Database"}, "values": {"zero-point_shift_of_the_gap_with_r²SCAN's_phonons_in_meV": null, "shift_of_the_gap_at_300_K_from_the_static_crystal's_with_r²SCAN's_phonons_in_meV": null, "change_of_the_gap_with_temperature_near_300_K_with_r²SCAN's_phonons_in_meV/K": null, "change_of_the_gap_with_temperature_near_300_K_at_a_fixed_lattice_with_r²SCAN's_phonons_in_meV/K": -0.921, "zero-point_shift_of_the_gap_at_a_fixed_lattice_with_r²SCAN's_phonons_in_meV": -643, "shift_of_the_gap_at_300_K_at_a_fixed_lattice_with_r²SCAN's_phonons_in_meV": -792, "band_gap_at_300_K_with_r²SCAN's_phonons_in_eV": null, "Fröhlich_coupling_α_of_the_more_strongly_coupled_carrier_with_r²SCAN's_phonons": 7.5}, "notes_on_the_results": {"notes": ["The gap with temperature, by the non-adiabatic theory of Allen, Heine and Cardona in VASP, with r²SCAN's electrons and harmonic phonons in the ground state's own cell. Between the ground state's band edges this calculation has a gap of 5.16 eV.", "At a fixed lattice, zero-point motion moves the valence edge (at the zone-boundary point k = (0.5, 0, 0)) by +392 meV and the conduction edge (at Γ) by −251, and so the gap by −643. At 300 K these are +465, −327 and −792 meV.", "For comparison, the long-range field of polar phonons alone would bind a hole by 437 meV (α = 7.5, with ⟨√m⟩² = 3.9 electron masses), and an electron by 167 meV (α = 2.8, with ⟨√m⟩² = 0.56 electron masses). That is Fröhlich's αħω, with ε∞ = 2.8, ε₀ = 8.4 and a mean polar phonon of 59 meV. The Born charges and ε∞ are by perturbation theory in our DFT code, with r²SCAN.", "The phonons' mean energy is 59 meV. The atoms' root mean square displacements along one axis at 0 and 300 K are, in pm: Li 8.1 and 10.9; B 5.4 and 8.1; O 6.0 and 9.6; Sr 4.0 and 8.4.", "The thermal expansion is by the quasi-harmonic approximation to first order, in the learned potential PET-OMAD, on a structure that the potential relaxed and DFT didn't. Put on the ground state's own cell, it changes the volume by +1.26% at 0 K and +2.19% at 300 K, by which temperature it has changed a by +0.98%, b by +0.60% and c by +1.05%. In r²SCAN that moves the gap by −73 and −129 meV, with a slope of −0.284 meV/K near 300 K. Such potentials' expansions are typically 10 to 20% off measurement, and they often err on which axis expands more. A check by a second learned potential gave no usable result.", "At a fixed lattice, the gap changes by −0.921 meV/K near 300 K. With the expansion's −73 and −129 meV, its shifts at 0 and 300 K would be −716 and −921 meV, with a slope of −1.204 meV/K, but those totals count as no value.", "The phonons were calculated in one supercell, of 96 atoms and with one wave vector for its electrons, and interpolated to a mesh of 12×12×10, with a correction for longer polar waves. Halving that mesh moves the shifts at 0 and 300 K by 24 and 13 meV, and the slope by 0.06 meV/K. A hole couples so strongly that it may well trap itself, which this theory leaves out. The sum's broadening, of 20 meV, makes the polar phonons' part of the slope a tenth or two too steep."]}, "run_times": {"this_calculation": ["Our DFT code, r²SCAN single point (24 atoms, 36 k-points): 10 s on 4 vCPUs (AMD EPYC).", "Our DFT code, r²SCAN single point, 4 runs (24 atoms, 150 k-points): 7 to 11 s each on 16 vCPUs (AMD EPYC), summing to 33 s.", "Our DFT code, r²SCAN DFPT permittivity and Born charges with their ground state (24 atoms, 36 k-points, further k-points of its own for the field's response): 25 s on 16 vCPUs (Intel Xeon).", "The learned potential PET-OMAD, relaxation, and quasi-harmonic phonons in supercells (24-atom unit cell): 3.9 min on 16 vCPUs (Intel Xeon).", "Our DFT code, r²SCAN single point with band energies, 4 runs (24 atoms, 36 k-points): from 10 s to 24 s (both of those: bands at 61 k-points) on 16 vCPUs, summing to 54 s.", "The learned potential PET-MAD, relaxation, and quasi-harmonic phonons in supercells (24-atom unit cell): 5.6 min on 16 vCPUs (Intel Xeon)."]}}